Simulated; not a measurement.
{"formula": "BeSnAs2", "space_group": "I-42d", "property": "Pockels effect", "method": {"name": "r²SCAN perturbation theory for χ⁽²⁾, the Raman tensors, the Born charges and the vibrations at Γ, in a clamped cell at 0 K and at low optical frequency", "program": "The DFT code, with our own scripts for combining those by Veithen, Gonze and Ghosez's formula", "known_error": "In our tests on three crystals whose gaps in r²SCAN are under 1.5 eV, CdSe's r was 0.9 times the measured one, GaAs's 1.4 times, and CuCl's had the wrong sign."}, "notes": ["r is in Voigt's notation, with x, y and z along a, b and c. Symmetry gives the entries that aren't listed, and all change sign in the inverted crystal.", "Each largest value is over all polarisations of the light and directions of the field. The field's sense, which isn't given, is the one that makes r positive, and its parts' signs follow that.", "A field E changes the refractive index n by −n³rE/2.", "A direction in square brackets is a lattice vector's.", "The values leave out spin–orbit coupling.", "The remaining notes are on the crystal's structure and ground state.", "With spin–orbit coupling a gap in r²SCAN is usually too narrow, so it needn't be nearer the real one than the gap without."], "caution": "Some of these results are doubtful; see the notes after them.", "structure": {"cell": {"a": 5.613, "c": 11.293}, "sites": [["Be", "4a", 0, 0, 0], ["Sn", "4b", 0, 0, 0.5], ["As", "8d", 0.1974, 0.25, 0.125]], "relaxed_in": "r²SCAN", "starting_structure": "a calculated one from the Materials Project"}, "values": {"largest_r_pm_per_V": 1.37, "largest_n3r_pm_per_V": 54.9, "largest_n3r_over_the_permittivity_along_the_field_pm_per_V": 4.17, "of_the_largest_r": {"light_polarised": "along [110]", "field": "along c", "electrons_part_pm_per_V": 1.34, "ions_part_pm_per_V": 0.03, "clamped_permittivity_along_the_field": 13.2, "vibrations_that_give_most": [{"frequency_cm-1": 121, "part_pm_per_V": 1.28, "kinetic_energy": "63% on As and 30% on Sn"}, {"frequency_cm-1": 232, "part_pm_per_V": -0.82, "kinetic_energy": "72% on As and 28% on Sn"}, {"frequency_cm-1": 512, "part_pm_per_V": -0.43, "kinetic_energy": "89% on Be and 10% on As"}]}, "r_pm_per_V": {"r63": -1.37, "r41": -0.81}, "electrons_parts_pm_per_V": {"r63": -1.34, "r41": -1.43}, "ions_parts_pm_per_V": {"r63": -0.03, "r41": 0.62}, "refractive_indices_for_light_polarised": {"across c": 3.425, "along c": 3.31}}, "ground_state": {"method": "r²SCAN", "program": "dft", "energy_above_hull_meV_per_atom": 0, "magnetic_order": "none"}, "notes_on_the_results": {"notes": ["The electrons' response keeps r²SCAN's own gap, which is about 1.0 eV on its k-mesh, though a mesh can miss the band edges. The cell is clamped, as above its acoustic resonances, so the part that a piezoelectric strain adds is left out.", "The product n³r is largest for about the same light and field as r.", "The ratio of n³r to the clamped permittivity along the field is largest for about the same light and field as r.", "The k-points, the basis and the real-space grids leave an error of up to about 7% of the largest entry of χ⁽²⁾ or of the Raman tensors. That is the program's own bound, whose part from the k-points was 2 to 25 times the true error in our tests.", "The remaining notes are on the crystal's structure and ground state.", "At its size, the gap in r²SCAN is typically 20 to 40% too narrow, by our tests, and can be under half the real one."]}, "run_times": {"this_property": ["r²SCAN DFPT Raman tensors and χ⁽²⁾ with their ground state, 2 runs (8 atoms): 54 min (4×4×4 k-mesh, 640-point k-mesh for the field's response in a reduced basis) and 95 min (6×6×6 k-mesh, 1,200-point k-mesh for the field's response in a reduced basis) on 16 vCPUs (Intel Xeon).", "r²SCAN DFPT Γ-point phonons, permittivity and Born charges with their ground state (8 atoms, 147 k-points, 1,560-point k-mesh for the field's response in a reduced basis): 19 min on 16 vCPUs (AMD EPYC).", "Together these used 45 vCPU-hours."]}}